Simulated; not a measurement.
{"formula": "CaAlSiO4F", "space_group": "C2/c", "property": "point defect", "of": {"defect": "P on Si's site"}, "method": {"name": "HSE06 supercell at one k-point, with the atoms held where r²SCAN left them after a search in PBEsol, and corrected for its size", "program": "VASP 6.6.1, with our DFT code for the band gap and the permittivities, and pydefect 0.10.1 for the correction", "known_error": "Twenty donors' levels were 0.13 eV from measured ones on average, but the eight deeper than 0.1 eV were 0.3 off and the worst 1.2."}, "notes": ["Charges from +1 to −1 were calculated, in a supercell of 80 atoms whose images lie 9.8 Å apart. There, at one mean-value k-point, away from Γ, VASP relaxed nine defect structures with PBEsol, and then, with r²SCAN, the best at each charge that the defect held. A relaxation stops, often at its first step in the second functional, once it is predicted to gain under 4 meV more in the first or 8 meV in the second, and that gain is counted. One that runs out of steps may have up to 50 meV left. The size correction (after Kumagai and Oba) uses a static permittivity of 7.2 to 12.4 by axis.", "Only the nearest neighbours are listed, so longer bonds may be left out.", "The remaining notes are on the crystal's structure and ground state.", "The gap in r²SCAN is typically 20 to 30% too narrow, by our tests."], "caution": "Some of these results are doubtful; see the notes after them.", "values": {"host_band_gap_eV": 7.27, "stable_charges": null, "transition_levels": [{"charges": "+1/-1", "above_valence_band_eV": null, "below_conduction_band_eV": null}]}, "structure": {"cell": {"a": 6.445, "b": 8.503, "c": 6.923, "beta": 114.81}, "sites": [["Ca", "4e", 0, 0.3356, 0.25], ["Al", "4a", 0, 0, 0], ["Si", "4e", 0, 0.6855, 0.25], ["O", "8f", 0.0981, 0.2054, 0.6113], ["O", "8f", 0.196, 0.4345, 0.9075], ["F", "4e", 0, 0.0676, 0.25]], "relaxed_in": "r²SCAN", "starting_structure": "a measured one from the Crystallography Open Database"}, "ground_state": {"method": "r²SCAN", "program": "our DFT code", "energy_above_hull_meV_per_atom": 0, "magnetic_order": "none"}, "notes_on_the_results": {"notes": ["VASP then ran HSE06 on three of the defect's structures and on the perfect cell, with the atoms held. Those are the states that were stable in r²SCAN or might become so, and the hybrid hasn't tested any other charge. The valence-band top is the perfect cell's highest level, moved by r²SCAN's step from its k-point to the true top, and the gap of 7.3 eV is HSE06's by our DFT code.", "As the Fermi level rises through the gap, the defect's charge seems to go from +1 to −1. (+1/−1) isn't settled: at a charge of 0, the study in r²SCAN, with self-interaction taken out, traps its electron, and the hybrid binds it less than that study does, and by under 0.6 eV if at all, on a structure from that study. Whatever that state's energy, the charges +1 and −1 cross 6.18 eV above the valence-band top and 1.09 eV below the conduction-band bottom, so the donor level is at least that deep. The charge of −1 may not be stable at all, since the state at a charge of 0 may lie lower.", "Counting from the valence-band top, the study from r²SCAN's energies, in the same gap, has (+1/0) at 6.03 eV; (0/−1) unsettled at 6.24 eV. That study's energy at a charge of 0 isn't plain r²SCAN's, whose self-interaction tends to spread a carrier. The trapped electron's energy is taken from its orbital, as calculated in the same structure without that carrier.", "At a charge of +1, it has 4 O at 1.55 Å, where Si had 4 O at 1.64 Å. At a charge of −1, it has 3 O at 1.63 to 1.67 Å, where Si had 4 O at 1.64 Å (of which 1 O is now 2.38 Å away), and lies 0.3 Å off the site, and one O atom has moved 0.9 Å away from the defect's site.", "With self-interaction taken out, the study in r²SCAN traps an electron 1.24 eV from the conduction-band bottom, at a charge of 0. Methods can differ by half an eV or more on such a carrier, even on one structure.", "These further numbers aren't settled. A state at a charge of 0 isn't counted, since a carrier is bound less than in r²SCAN with its self-interaction taken out. If it is counted, then by HSE06's own states, at +1, 0 and −1, the metastable (+1/0) lies 0.02 eV below the conduction-band bottom.", "HSE06 often makes so wide a gap too narrow, by a few tenths of an eV or, in the widest, by over 2 eV, so levels may lie further from one edge or both than is given, and one just inside the true gap may be missed."]}, "run_times": {"this_property": ["Our DFT code, r²SCAN single point (16 atoms, 63 k-points): 8 s on 4 vCPUs (AMD EPYC).", "Our DFT code, HSE06 single point (16 atoms, 30 k-points): 19 s on 16 vCPUs (AMD EPYC).", "Our DFT code, r²SCAN single point with band energies (16 atoms, 135 k-points, bands at 4 k-points): 17 s on 4 vCPUs (AMD EPYC).", "Our DFT code, r²SCAN DFPT Γ-point phonons, permittivity and Born charges with their ground state (16 atoms, 63 k-points, further k-points of its own for the field's response): 32 s on 16 vCPUs (AMD EPYC).", "pydefect, finite-size charge corrections, 16 runs: 1 to 4 s each on 4 vCPUs, summing to 38 s.", "Its runs, timed or not, include those on the perfect crystal, and the semilocal search for the defect's structures."]}}